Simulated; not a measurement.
{"material": "amorphous SiO₂/largely crystalline HfO₂ with an oxide layer of 50% La and 50% Sc", "family": "dipole layers between amorphous silica and largely crystalline hafnia", "design": {"dopant": "La", "codopant": "Sc", "share": 50}, "added_cations_1e14_per_cm2": {"La": 3.63, "Sc": 3.63}, "method": "Learned potentials made this structure. NEP89 quenched the two films, and PET-MAD relaxed them, and then, with every mass set to 25 u, melted the middle of the stack at 5000 K, held it at 3200 K for 4.5 ps, cooled it to 1400 K in 9 ps and then to 100 K, and relaxed it. r²SCAN at 500 eV (PAW, Γ point, dipole correction) then relaxed it for up to 12 steps, towards 0.12 eV/Å. Atoms tagged 0 stayed where the potentials put them, and those tagged 2 moved as one body. The undoped stacks' and crystalline oxides' values were calculated beforehand in the DFT code, with the same PAW files. A threshold shift is the vacuum step of a blank, which is the same stack with a layer of HfO₂, less this stack's.", "check_against_measurements": "This method missed its check: for six elements, differences between mean shifts were 0.32 V off, where 0.25 was allowed and predicting no change gives 0.44. That supports a large change's direction, and not its size. The other quantities are unchecked. Measured with Sc alone, in other stacks: −0.05 V for a whole film of its oxide, with fixed charge taken out (Adachi et al., ECS Transactions 11(4), 157, 2007).", "limits": "There is no silicon channel, gate metal or fixed charge, and the layer was put at the interface by hand. The potentials have no explicit long-range electrostatics. PET-MAD's energies favour large dipoles more than r²SCAN's do, so it probably exaggerates differences between layers. The slab's free faces can set its gap. The melt's height is fixed by an assumed volume for each oxide, which the added thickness mostly repeats.", "note": "This is one small glass. Its step scatters from glass to glass by 0.6 to 1.2 V, depending on the layer, so only the mean of many is a prediction. A state's shares are as the DFT code divides it among the atoms, and another division would give other shares.", "zero_of_the_shifts": "The blank only adds HfO₂ to HfO₂, which should shift nothing, yet its vacuum step lies 0.26 ± 0.05 V from that of the stack with no layer, for an unknown cause. So the zero of these shifts is unsure by about that much, and those from the blank were mostly more negative than the measured ones.", "threshold_shift_of_all_cells_V": {"mean": -0.437, "standard_error": 0.065, "cells": 128, "mean_from_the_stack_with_no_layer": -0.172}, "r2SCAN": {"vacuum_step_hafnia_less_silica_eV": -0.712, "slab_gap_eV": 3.678, "highest_filled_state_shares": {"O": 0.96, "Si": 0.0, "Hf": 0.04, "Sc": 0.0, "La": 0.0}, "lowest_empty_state_shares": {"O": 0.39, "Si": 0.02, "Hf": 0.2, "Sc": 0.07, "La": 0.32}, "threshold_shift_V": -0.749, "largest_force_left_eV_per_angstrom": 0.074, "dopants": {"La": {"effective_coordination_number": 4.74, "oxygen_bond_angstrom": 2.397, "share_of_its_oxygens_on_Si": 0.61, "share_of_its_oxygens_on_Hf": 0.56}, "Sc": {"effective_coordination_number": 5.0, "oxygen_bond_angstrom": 2.073, "share_of_its_oxygens_on_Si": 0.18, "share_of_its_oxygens_on_Hf": 0.76}}, "Si_O_Si_bridges": 41, "oxygens_on_one_Si": 14, "O_O_bonds": 0}, "structure_from_the_learned_potentials": {"cell_angstrom": [10.5, 10.5, 29.0], "elements": "O Si O O O O O O O O O O O Si Si Si O O Si Si O O O O Si Si O Si Si O Si O Si O O O O Si O Si Si O O O Si O O O O O Si O O O O O O O Si O Si O Si O O Si Si Si Si O O O Hf O O Hf Hf O O O O O O O O O O O O Hf O O O Hf O Hf O O O O O O Hf O Hf O O Hf Hf Hf O O Hf O O O Hf Hf O O O O Hf O Hf Hf O Hf O Hf O Hf O O Hf Hf O O O Hf O O O Hf O O Sc La La O Sc O O Sc La O O Sc La O O O O O", "tags": "01100111000100001100110111110001100100111000001010010110000111100011001111121122222111212221111211212221112211212222112211212122112221122211121211111111111111111111", "positions_angstrom": [[9.02, 7.674, 6.076], [7.78, 9.354, 13.891], [3.196, 6.352, 10.892], [6.569, 7.898, 8.686], [5.704, 0.952, 7.728], [3.382, 1.337, 15.709], [6.623, 1.329, 11.925], [2.67, 1.922, 9.379], [7.184, 9.766, 6.139], [5.627, 4.313, 5.51], [6.888, 3.154, 7.395], [1.194, 3.006, 11.204], [9.786, 10.264, 6.036], [10.114, 6.482, 6.414], [3.222, 9.884, 6.357], [6.782, 3.162, 5.767], [8.636, 7.984, 13.741], [9.209, 2.129, 11.582], [4.653, 4.762, 6.776], [9.652, 3.538, 6.051], [5.649, 5.802, 10.316], [0.702, 6.784, 10.527], [3.261, 10.345, 7.909], [5.735, 2.264, 9.786], [5.62, 4.71, 14.082], [1.965, 6.221, 9.754], [2.005, 10.135, 10.405], [0.671, 4.968, 13.85], [9.175, 4.836, 8.673], [6.327, 1.685, 5.276], [5.993, 0.391, 6.204], [8.561, 10.343, 12.813], [3.106, 10.339, 11.698], [0.166, 2.249, 5.91], [3.303, 5.57, 6.352], [10.105, 4.307, 12.772], [5.41, 5.811, 7.742], [2.508, 6.942, 6.769], [4.535, 0.046, 10.913], [5.919, 0.812, 10.563], [7.698, 8.911, 9.391], [2.224, 7.022, 8.361], [3.272, 8.268, 6.276], [9.987, 6.098, 8.007], [8.67, 9.215, 6.567], [1.891, 0.118, 5.735], [8.509, 8.289, 10.618], [4.352, 3.371, 7.613], [6.923, 10.273, 9.849], [10.084, 5.055, 5.604], [0.534, 0.724, 6.439], [9.66, 4.301, 10.122], [1.067, 7.062, 6.057], [1.044, 6.521, 13.566], [5.062, 3.208, 14.056], [8.748, 9.251, 8.188], [8.274, 3.358, 5.195], [9.363, 3.619, 7.634], [5.638, 2.512, 8.201], [3.77, 3.81, 11.008], [8.107, 1.396, 12.52], [4.914, 5.508, 12.747], [10.15, 3.442, 11.38], [4.597, 10.316, 5.636], [0.81, 0.624, 8.068], [6.348, 6.304, 8.942], [2.426, 3.298, 10.179], [4.409, 5.308, 11.194], [2.168, 0.381, 8.958], [7.698, 5.417, 8.937], [2.883, 8.987, 12.572], [1.991, 4.623, 9.328], [10.33, 7.856, 18.607], [10.446, 7.015, 16.732], [8.593, 6.831, 19.097], [1.964, 0.962, 23.372], [1.896, 10.366, 19.6], [0.08, 3.579, 20.138], [3.714, 7.361, 23.804], [3.713, 10.168, 23.745], [7.212, 10.17, 23.752], [7.215, 2.111, 23.803], [3.714, 4.918, 23.75], [1.673, 8.704, 18.166], [1.998, 4.099, 14.12], [9.715, 4.27, 17.792], [8.954, 4.965, 21.796], [3.632, 8.683, 15.908], [8.963, 7.686, 21.989], [8.963, 0.964, 23.375], [5.462, 10.213, 21.791], [0.647, 6.044, 19.081], [5.557, 1.23, 17.831], [3.627, 8.184, 18.045], [0.167, 9.034, 20.198], [1.964, 6.213, 23.377], [6.668, 6.448, 17.11], [0.491, 9.818, 15.357], [8.953, 10.214, 21.79], [6.183, 9.196, 13.915], [7.212, 4.92, 23.758], [5.463, 4.964, 21.795], [5.465, 0.963, 23.376], [6.983, 1.133, 19.915], [6.911, 2.652, 18.424], [3.681, 9.049, 20.056], [3.714, 2.109, 23.802], [0.215, 3.549, 22.277], [9.651, 0.203, 16.416], [0.168, 2.484, 18.414], [1.962, 4.96, 21.794], [7.198, 9.079, 20.128], [3.716, 8.798, 22.274], [1.965, 2.434, 21.985], [5.464, 7.686, 21.991], [1.961, 10.209, 21.789], [4.896, 5.448, 17.261], [9.227, 5.0, 19.701], [0.212, 10.168, 23.742], [0.215, 7.361, 23.802], [2.935, 6.232, 17.122], [5.608, 9.05, 18.013], [0.214, 8.798, 22.272], [1.884, 3.46, 17.707], [7.214, 3.554, 22.279], [5.238, 0.014, 19.586], [7.215, 7.362, 23.805], [3.715, 3.55, 22.276], [3.526, 1.339, 19.779], [8.775, 0.089, 19.758], [0.216, 2.109, 23.801], [8.963, 6.215, 23.38], [5.466, 2.436, 21.99], [9.975, 2.117, 15.96], [8.648, 3.395, 15.232], [5.465, 6.214, 23.38], [8.964, 2.438, 21.988], [0.213, 4.919, 23.748], [4.812, 5.587, 15.217], [1.04, 5.329, 17.276], [4.797, 6.697, 18.861], [1.964, 7.683, 21.987], [0.176, 1.019, 19.914], [7.214, 8.803, 22.276], [8.016, 9.975, 15.434], [3.458, 10.347, 17.916], [6.661, 7.526, 18.906], [8.436, 6.723, 15.644], [10.336, 8.257, 11.893], [2.876, 1.124, 12.642], [3.576, 2.081, 17.846], [9.125, 9.457, 18.012], [7.313, 3.34, 16.608], [2.19, 10.216, 16.251], [3.292, 7.253, 13.955], [7.23, 4.908, 14.32], [7.497, 3.96, 19.836], [3.224, 2.486, 14.004], [5.476, 10.317, 15.897], [4.952, 3.667, 18.078], [1.09, 0.769, 17.647], [10.198, 4.892, 15.212], [8.773, 1.552, 18.192], [7.999, 2.117, 13.936]]}, "structure_after_r2SCAN": {"cell_angstrom": [10.5, 10.5, 29.0], "elements": "O Si O O O O O O O O O O O Si Si Si O O Si Si O O O O Si Si O Si Si O Si O Si O O O O Si O Si Si O O O Si O O O O O Si O O O O O O O Si O Si O Si O O Si Si Si Si O O O Hf O O Hf Hf O O O O O O O O O O O O Hf O O O Hf O Hf O O O O O O Hf O Hf O O Hf Hf Hf O O Hf O O O Hf Hf O O O O Hf O Hf Hf O Hf O Hf O Hf O O Hf Hf O O O Hf O O O Hf O O Sc La La O Sc O O Sc La O O Sc La O O O O O", "tags": "01100111000100001100110111110001100100111000001010010110000111100011001111121122222111212221111211212221112211212222112211212122112221122211121211111111111111111111", "positions_angstrom": [[9.02, 7.674, 6.076], [7.643, 9.378, 13.778], [3.166, 6.364, 10.849], [6.569, 7.898, 8.686], [5.704, 0.952, 7.728], [3.219, 1.526, 15.5], [6.587, 1.367, 11.913], [2.66, 1.925, 9.381], [7.184, 9.766, 6.139], [5.627, 4.313, 5.51], [6.888, 3.154, 7.395], [1.18, 3.012, 11.216], [9.786, 10.264, 6.036], [10.114, 6.482, 6.414], [3.222, 9.884, 6.357], [6.782, 3.162, 5.767], [8.496, 8.008, 13.704], [9.191, 2.109, 11.503], [4.653, 4.762, 6.776], [9.652, 3.538, 6.051], [5.632, 5.784, 10.292], [0.661, 6.788, 10.497], [3.261, 10.345, 7.909], [5.709, 2.262, 9.782], [5.574, 4.77, 13.998], [1.926, 6.222, 9.74], [1.988, 10.126, 10.382], [0.611, 5.069, 13.741], [9.175, 4.836, 8.673], [6.327, 1.685, 5.276], [5.993, 0.391, 6.204], [8.492, 10.339, 12.721], [3.095, 10.326, 11.656], [0.166, 2.249, 5.91], [3.303, 5.57, 6.352], [10.037, 4.293, 12.749], [5.41, 5.811, 7.742], [2.508, 6.942, 6.769], [4.531, 0.014, 10.881], [5.904, 0.809, 10.554], [7.685, 8.917, 9.384], [2.224, 7.022, 8.361], [3.272, 8.268, 6.276], [9.987, 6.098, 8.007], [8.67, 9.215, 6.567], [1.891, 0.118, 5.735], [8.468, 8.275, 10.608], [4.352, 3.371, 7.613], [6.932, 10.293, 9.841], [10.084, 5.055, 5.604], [0.534, 0.724, 6.439], [9.661, 4.301, 10.11], [1.067, 7.062, 6.057], [0.936, 6.616, 13.417], [5.038, 3.264, 13.945], [8.748, 9.251, 8.188], [8.274, 3.358, 5.195], [9.363, 3.619, 7.634], [5.638, 2.512, 8.201], [3.733, 3.82, 11.019], [8.09, 1.405, 12.465], [4.869, 5.571, 12.691], [10.127, 3.428, 11.357], [4.597, 10.316, 5.636], [0.81, 0.624, 8.068], [6.348, 6.304, 8.942], [2.401, 3.302, 10.172], [4.373, 5.329, 11.156], [2.168, 0.381, 8.958], [7.698, 5.417, 8.937], [2.828, 8.996, 12.529], [1.96, 4.618, 9.315], [10.148, 8.061, 18.413], [10.271, 7.242, 16.535], [8.376, 7.068, 18.841], [1.741, 1.226, 23.129], [1.703, 10.598, 19.368], [-0.155, 3.814, 19.886], [3.49, 7.625, 23.56], [3.49, 10.432, 23.501], [6.989, 10.434, 23.509], [6.992, 2.375, 23.559], [3.491, 5.183, 23.506], [1.477, 8.914, 17.958], [1.993, 4.277, 13.956], [9.482, 4.512, 17.538], [8.731, 5.229, 21.553], [3.45, 8.853, 15.698], [8.74, 7.95, 21.745], [8.74, 1.228, 23.131], [5.239, 10.477, 21.548], [0.442, 6.253, 18.872], [5.384, 1.389, 17.592], [3.413, 8.38, 17.827], [-0.06, 9.286, 19.966], [1.741, 6.477, 23.133], [6.419, 6.542, 17.063], [0.288, 10.047, 15.149], [8.73, 10.478, 21.547], [6.045, 9.246, 13.75], [6.989, 5.185, 23.514], [5.24, 5.229, 21.552], [5.242, 1.228, 23.133], [6.787, 1.349, 19.694], [6.713, 2.83, 18.206], [3.476, 9.282, 19.83], [3.49, 2.373, 23.559], [-0.008, 3.814, 22.033], [9.446, 0.402, 16.211], [-0.024, 2.697, 18.165], [1.738, 5.225, 21.551], [6.97, 9.305, 19.89], [3.493, 9.063, 22.03], [1.742, 2.698, 21.742], [5.241, 7.95, 21.748], [1.738, 10.474, 21.546], [4.65, 5.594, 17.161], [8.999, 5.218, 19.456], [-0.012, 10.432, 23.499], [-0.008, 7.625, 23.559], [2.735, 6.429, 16.824], [5.419, 9.181, 17.809], [-0.009, 9.062, 22.029], [1.7, 3.681, 17.494], [6.991, 3.818, 22.036], [5.064, 0.198, 19.346], [6.992, 7.626, 23.562], [3.492, 3.814, 22.033], [3.315, 1.532, 19.526], [8.598, 0.309, 19.522], [-0.008, 2.374, 23.558], [8.739, 6.479, 23.136], [5.243, 2.7, 21.747], [9.915, 2.333, 15.893], [8.59, 3.558, 15.086], [5.242, 6.478, 23.137], [8.741, 2.702, 21.745], [-0.01, 5.183, 23.504], [4.756, 5.637, 15.126], [0.851, 5.535, 17.063], [4.494, 6.874, 18.719], [1.741, 7.948, 21.744], [-0.025, 1.26, 19.676], [6.99, 9.067, 22.033], [7.828, 10.068, 15.293], [3.304, 10.521, 17.658], [6.386, 7.668, 18.814], [8.221, 6.81, 15.642], [10.287, 8.275, 11.887], [2.865, 1.135, 12.556], [3.368, 2.246, 17.605], [8.98, 9.678, 17.79], [7.176, 3.445, 16.38], [2.009, 10.415, 16.01], [3.214, 7.254, 13.913], [7.18, 5.01, 14.167], [7.266, 4.194, 19.585], [3.173, 2.625, 13.788], [5.292, 10.464, 15.684], [4.755, 3.802, 17.907], [0.97, 0.975, 17.458], [10.187, 5.035, 15.118], [8.576, 1.746, 17.973], [8.059, 2.136, 13.88]]}, "run_times": ["melt and quench of 2 cells with the learned potential PET-MAD, 64 runs (164 atoms): 2,180 to 5,998 s each on 4 vCPUs (AMD EPYC, Intel Xeon).", "r²SCAN relaxation, 128 runs (164 atoms): 141 to 934 s each on 16 vCPUs (AMD EPYC, Intel Xeon).", "HSE06 single point, 4 runs (164 atoms): 595 to 769 s each on 16 vCPUs (AMD EPYC, Intel Xeon)."]}